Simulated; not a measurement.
{"formula": "Ni8PtB2", "space_group": "C2/m", "property": "magnetic ground state among collinear orders", "method": {"name": "r²SCAN", "program": "dft", "known_error": "On metals of V to Ni other than oxides and halides in our tests, it told rightly whether a magnet has a net moment or is an antiferromagnet in 82 of 96, made strong magnets' net moments 14% too large on average, and gave moments to 13 of 22 that have no magnetic order. Its competing phases and elements may have used any of our builds. Put on one zero, their energies agreed within 0.13 meV per atom in nine of ten, but about one magnetic run in fifty ended in another state."}, "notes": ["The moments are spins alone, and a site's is that within a sphere whose radius is about 0.4 of its atom's shortest bond.", "A label such as Ni1 counts that element's sites, in the structure's order.", "The values with spin–orbit coupling rest on a further run, with no atom moved and the spins started along c. All the others leave it out.", "Moments that are too large can reverse the polarisation's sign, as they do in iron.", "In our tests r²SCAN made most magnetic metals' net moments too large, a few by over half. A weak moment can be several times too large, and even a large one may not be real."], "caution": "Some of these results are doubtful; see the notes after them.", "values": {"magnetic_order": "ferromagnetic", "kind_of_order_is_decided_in_this_method": false, "net_moment_μB_per_formula_unit": 0.68, "magnetisation_T": 0.07, "site_moments_μB": {"Ni1": 0.13, "Ni2": 0.08, "Ni3": 0.07, "Pt": 0.08}, "spin_polarisation_at_fermi_level_percent": -17, "with_spin_orbit": {"net_spin_moment_μB_per_formula_unit": 0.0}, "without_it_on_the_same_k_points": {"net_spin_moment_μB_per_formula_unit": 0.43}, "list_of_orders": [{"order": "parallel spins", "energy_meV_per_magnetic_atom": 0}, {"order": "no moments", "energy_meV_per_magnetic_atom": 0.1}]}, "structure": {"cell": {"a": 6.309, "b": 9.413, "c": 3.9, "beta": 103.34}, "sites": [["Ni", "4g", 0, 0.2592, 0], ["Ni", "4i", 0.3981, 0, 0.2089], ["Ni", "8j", 0.2001, 0.1327, 0.585], ["Pt", "2a", 0, 0, 0], ["B", "4h", 0, 0.3181, 0.5]], "relaxed_in": "r²SCAN", "starting_structure": "a calculated one from the Alexandria database"}, "ground_state": {"method": "r²SCAN", "program": "dft", "energy_above_hull_meV_per_atom": 98}, "notes_on_the_results": {"notes": ["By their coarse meshes of k-points, the list's energies can be several meV off.", "The polarisation is averaged over about 0.1 eV, and is negative since it favours the minority spin.", "The magnetic order is undecided, since the lowest states are too close to rank with confidence. One of them has no moments, and the values are for another. DFT often gives a metal weak moments that the real one lacks, so this one's may not be real.", "No state is clearly lower than this one, of those found from eight collinear starts. The list's distances and energies, per Ni or Pt atom, are from rougher runs with fewer k-points, on the structure relaxed from parallel spins. With the full k-points, and relaxed only where that promised a gain, the best other state lies 0.2 meV per Ni or Pt atom higher. One rougher run, whose opposed spins are slight within the atomic spheres, ended level with parallel spins, and isn't counted among the other states.", "Its states at the Fermi level have no value with spin–orbit coupling, since the ground state and the further runs with it and without it don't all have the same net moment, which may or may not be the coupling's doing.", "The moments vanish in a run with spin–orbit coupling, so the magnetic order that is given may exist only without it."]}}